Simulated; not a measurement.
{"material": "amorphous Ta₀.₈Al₀.₂O₂.₃ on SiGe₃", "family": "amorphous insulators on silicon, germanium and other cubic channels", "design": {"channel": "SiGe3", "host": "Ta", "guest": "Al", "share": 0.2, "nitrogen": 0}, "what": "one periodic stack of amorphous Ta₀.₈Al₀.₂O₂.₃ and SiGe₃(001), with two interfaces", "formula": "Al7Ta29Ge64O99Si24", "method": "A stack is periodic, with two abrupt interfaces on SiGe₃(001), and has no native oxide, interlayer, hydrogen or fixed charge. The insulator has just enough extra anions to take the electrons of the faces' cut bonds. The channel is an unstrained, ordered cell of eight atoms, and not a random alloy. The insulator was melted and quenched between the faces by the learned potential PET-MAD, with every mass set to 25 u, under restraints that keep the channel whole, its back bonds free of anions, the anions apart and the film unpolarised. Then r²SCAN relaxed it for up to about eight steps at one k-point, with the channel's inner planes held, and lined up the two sides by the potentials at their atoms. The insulator's edges are medians over 6 cells of the glass alone, which PET-MAD quenched and r²SCAN relaxed. They are from PBE0 with 1/ε∞ of exact exchange, in one snapshot of PET-MAD's zero-point and 300 K vibrations. The channel's edges are HSE06's at r²SCAN's lattice, with the valence edge raised as spin–orbit coupling raises r²SCAN's. The code is our DFT code, but for the channel's lattice and spin–orbit shift and the glass's ε∞, which are VASP's.", "check_against_measurements": {"summary": "This method failed its check, against internal photoemission from one group on 12 channels and photoemission from seven groups on silicon. Between channels, a change in the insulator's conduction edge over the channel's valence edge was 0.68 eV off (root mean square), where 0.5 was allowed and predicting no change gives 0.70. A change of insulator was 0.69 eV off for electrons, against 0.64, and 0.87 for holes, against 0.92. Without silica, both were about twice as far off as predicting no change. Against internal photoemission, the conduction edges of insulators other than silica lay 0.5 eV too low on silicon, on average, and 0.5 eV too high on germanium. Barriers for holes were 0.7 eV too high on average, and Al₂O₃'s and HfO₂'s on silicon 0.9 to 2.3 eV too high. Nine of the alloy channels weren't compared, SiGe among them. The channel's gap, which the barrier for electrons subtracts, is unchecked, as are the density, the permittivity and the bonds.", "properties": {}}, "caveats": ["The potential feels no long-range field, and it sets where the ions near the interface end up, and so the interface's dipole. Melting eight pairs again in r²SCAN moved their mean barriers by up to 0.7 eV, and the standard errors leave that out.", "A stack has a gap if r²SCAN gives it over 0.3 eV at its one k-point. The others are averaged in, and the mean is unsound if they are the majority.", "By our own rule, a cell is partly crystallised if its cations' strongest Bragg peak is over half a perfect crystal's. Glassy ones have 0.15 to 0.4 of it, and some lie between.", "The hybrid's gaps of these glasses can miss those of real films by about 2 eV either way. Silica's is 9.9 eV against a measured 8.9 (Afanas'ev and Stesmans, 2000)."], "this_stack": {"electron_barrier_ev": 1.526, "hole_barrier_ev": 3.322, "r2scan_gap_at_one_k_point_ev": 1.136}, "mean_of_all_stacks": {"electron_barrier_ev": 1.413, "hole_barrier_ev": 3.435, "percent_with_a_gap": 100.0}, "partly_crystallised": false, "strongest_bragg_peak_of_the_cations": 0.316, "mean_atom_of_the_channel_faces": {"bonds_to_insulator_anions": 2.062, "bonds_to_insulator_cations": 0.0, "bonds_along_the_face": 0.0, "share_with_under_four_bonds": 0.0}, "largest_force_left_ev_angstrom": 0.12, "quench_ps": 14.1, "structure_from_learned_potential": {"lattice_angstrom": [[11.229, 0.0, 0.0], [0.0, 11.229, 0.0], [0.0, 0.0, 32.709]], "sites_fractional": [["Ge", 0.0214, 0.0149, 0.4217], ["Ge", 0.221, 0.2382, 0.4243], ["Ge", 0.0308, 0.509, 0.4287], ["Ge", 0.2341, 0.7389, 0.4268], ["Ge", 0.511, 0.0286, 0.4297], ["Ge", 0.7237, 0.2351, 0.4286], ["Ge", 0.5167, 0.5172, 0.4192], ["Ge", 0.7371, 0.7216, 0.435], ["Ge", 0.3709, 0.1285, 0.3848], ["Ge", 0.3684, 0.6261, 0.3826], ["Ge", 0.8679, 0.1247, 0.386], ["Ge", 0.8733, 0.6149, 0.3892], ["Si", 0.1237, 0.377, 0.3805], ["Si", 0.1319, 0.8762, 0.3819], ["Si", 0.6299, 0.3747, 0.3823], ["Si", 0.6309, 0.8764, 0.3923], ["Si", 0.2528, 0.0007, 0.3423], ["Si", 0.2491, 0.4985, 0.3414], ["Si", 0.7458, 0.9957, 0.3454], ["Si", 0.7529, 0.499, 0.3432], ["Ge", 0.995, 0.2501, 0.3428], ["Ge", 0.9973, 0.7475, 0.3451], ["Ge", 0.4995, 0.2518, 0.3429], ["Ge", 0.504, 0.7572, 0.3456], ["Ge", 0.1264, 0.1236, 0.3004], ["Ge", 0.3736, 0.3764, 0.3004], ["Ge", 0.1264, 0.6236, 0.3004], ["Ge", 0.3736, 0.8764, 0.3004], ["Ge", 0.6264, 0.1236, 0.3004], ["Ge", 0.8736, 0.3764, 0.3004], ["Ge", 0.6264, 0.6236, 0.3004], ["Ge", 0.8736, 0.8764, 0.3004], ["Ge", 0.0014, 0.9986, 0.2565], ["Ge", 0.2486, 0.2514, 0.2565], ["Ge", 0.0014, 0.4986, 0.2565], ["Ge", 0.2486, 0.7514, 0.2565], ["Ge", 0.5014, 0.9986, 0.2565], ["Ge", 0.7486, 0.2514, 0.2565], ["Ge", 0.5014, 0.4986, 0.2565], ["Ge", 0.7486, 0.7514, 0.2565], ["Ge", 0.3736, 0.1236, 0.2136], ["Ge", 0.3736, 0.6236, 0.2136], ["Ge", 0.8736, 0.1236, 0.2136], ["Ge", 0.8736, 0.6236, 0.2136], ["Si", 0.1264, 0.3764, 0.2136], ["Si", 0.1264, 0.8764, 0.2136], ["Si", 0.6264, 0.3764, 0.2136], ["Si", 0.6264, 0.8764, 0.2136], ["Si", 0.2486, 0.9986, 0.1717], ["Si", 0.2486, 0.4986, 0.1717], ["Si", 0.7486, 0.9986, 0.1717], ["Si", 0.7486, 0.4986, 0.1717], ["Ge", 0.0014, 0.2514, 0.1716], ["Ge", 0.0014, 0.7514, 0.1716], ["Ge", 0.5014, 0.2514, 0.1716], ["Ge", 0.5014, 0.7514, 0.1716], ["Ge", 0.1264, 0.1236, 0.1287], ["Ge", 0.3736, 0.3764, 0.1287], ["Ge", 0.1264, 0.6236, 0.1287], ["Ge", 0.3736, 0.8764, 0.1287], ["Ge", 0.6264, 0.1236, 0.1287], ["Ge", 0.8736, 0.3764, 0.1287], ["Ge", 0.6264, 0.6236, 0.1287], ["Ge", 0.8736, 0.8764, 0.1287], ["Ge", 0.0037, 0.9983, 0.0821], ["Ge", 0.2497, 0.2516, 0.0841], ["Ge", 0.9979, 0.5042, 0.0847], ["Ge", 0.2545, 0.7483, 0.0843], ["Ge", 0.5003, 0.0001, 0.0859], ["Ge", 0.7548, 0.2498, 0.0846], ["Ge", 0.5055, 0.5009, 0.0819], ["Ge", 0.752, 0.7521, 0.0828], ["Ge", 0.3683, 0.1146, 0.0423], ["Ge", 0.3773, 0.6252, 0.0376], ["Ge", 0.8757, 0.1256, 0.0385], ["Ge", 0.8616, 0.6114, 0.0384], ["Si", 0.1332, 0.3867, 0.0437], ["Si", 0.1374, 0.8755, 0.0411], ["Si", 0.6484, 0.3858, 0.0413], ["Si", 0.629, 0.8884, 0.0425], ["Si", 0.2697, 0.9782, 0.9953], ["Si", 0.2306, 0.5191, 0.9971], ["Si", 0.7334, 0.0181, 0.9965], ["Si", 0.766, 0.4368, 0.9805], ["Ge", 0.9937, 0.281, 0.0014], ["Ge", 0.0273, 0.7235, 0.0037], ["Ge", 0.5235, 0.2353, 0.0107], ["Ge", 0.4861, 0.7852, 0.9995], ["O", 0.0827, 0.2467, 0.8694], ["Ta", 0.1391, 0.7138, 0.6353], ["O", 0.4894, 0.7871, 0.7887], ["O", 0.773, 0.6941, 0.7077], ["O", 0.6351, 0.5338, 0.5214], ["O", 0.6788, 0.3239, 0.5616], ["Al", 0.4744, 0.8924, 0.7483], ["Ta", 0.8125, 0.3398, 0.5293], ["O", 0.1308, 0.8349, 0.7844], ["O", 0.232, 0.6203, 0.7664], ["O", 0.6534, 0.7534, 0.646], ["O", 0.2995, 0.6861, 0.8418], ["O", 0.8597, 0.8676, 0.642], ["O", 0.2807, 0.7895, 0.4752], ["Ta", 0.2892, 0.5343, 0.8147], ["O", 0.996, 0.7979, 0.9559], ["Ta", 0.9981, 0.9437, 0.6755], ["O", 0.5062, 0.0876, 0.9126], ["O", 0.671, 0.0617, 0.8217], ["O", 0.7692, 0.7596, 0.9037], ["O", 0.6981, 0.0402, 0.6742], ["Ta", 0.8931, 0.8603, 0.9175], ["Ta", 0.3148, 0.0101, 0.5192], ["O", 0.5672, 0.7499, 0.9547], ["O", 0.5333, 0.3198, 0.8892], ["O", 0.6954, 0.5284, 0.8732], ["O", 0.9803, 0.3421, 0.6267], ["O", 0.7181, 0.3359, 0.9492], ["O", 0.0446, 0.4357, 0.4756], ["O", 0.7928, 0.7165, 0.4847], ["O", 0.8233, 0.512, 0.6548], ["O", 0.9062, 0.4079, 0.9865], ["O", 0.8917, 0.2669, 0.7007], ["O", 0.4156, 0.94, 0.855], ["Ta", 0.6197, 0.2196, 0.924], ["O", 0.4627, 0.4544, 0.4649], ["Al", 0.038, 0.2142, 0.7209], ["O", 0.9259, 0.2294, 0.55], ["O", 0.3397, 0.4422, 0.7048], ["O", 0.2067, 0.0513, 0.9585], ["Ta", 0.4736, 0.5153, 0.5186], ["O", 0.868, 0.9265, 0.715], ["Ta", 0.2718, 0.7082, 0.5307], ["O", 0.7411, 0.1643, 0.8911], ["O", 0.3062, 0.2409, 0.9078], ["O", 0.154, 0.4367, 0.8147], ["O", 0.1241, 0.1203, 0.4418], ["O", 0.4359, 0.1803, 0.8284], ["Ta", 0.7307, 0.8702, 0.6866], ["O", 0.5987, 0.4962, 0.6246], ["O", 0.1171, 0.8804, 0.6348], ["O", 0.4233, 0.3994, 0.5543], ["O", 0.7709, 0.7041, 0.5717], ["O", 0.6055, 0.3138, 0.6817], ["Ta", 0.9592, 0.44, 0.6789], ["O", 0.1081, 0.3353, 0.6964], ["O", 0.0955, 0.5361, 0.6628], ["Ta", 0.7396, 0.4523, 0.8255], ["Ta", 0.5717, 0.1643, 0.7865], ["Ta", 0.6785, 0.6004, 0.6638], ["O", 0.5796, 0.5471, 0.7073], ["O", 0.5066, 0.5355, 0.9276], ["Al", 0.764, 0.6246, 0.5281], ["O", 0.5524, 0.7134, 0.8708], ["O", 0.6036, 0.6359, 0.4384], ["Ta", 0.7317, 0.1972, 0.6891], ["Ta", 0.0297, 0.3174, 0.8208], ["O", 0.9081, 0.4365, 0.8263], ["Ta", 0.0093, 0.2006, 0.6017], ["Ta", 0.4771, 0.4326, 0.7329], ["O", 0.4205, 0.0056, 0.4742], ["O", 0.1717, 0.1784, 0.6005], ["O", 0.3535, 0.1397, 0.5489], ["Al", 0.2145, 0.43, 0.6734], ["O", 0.9576, 0.9359, 0.4646], ["Ta", 0.0212, 0.8959, 0.5166], ["O", 0.7211, 0.5488, 0.7804], ["Ta", 0.3052, 0.2897, 0.5831], ["Ta", 0.387, 0.0995, 0.8735], ["Ta", 0.8207, 0.0825, 0.8459], ["O", 0.2727, 0.3864, 0.6272], ["Ta", 0.2071, 0.7579, 0.733], ["O", 0.1901, 0.3486, 0.547], ["O", 0.7471, 0.2364, 0.6301], ["O", 0.3411, 0.4629, 0.8667], ["O", 0.0536, 0.2377, 0.9532], ["O", 0.0642, 0.2414, 0.7725], ["O", 0.096, 0.7529, 0.5218], ["O", 0.636, 0.125, 0.9815], ["O", 0.7419, 0.5628, 0.9577], ["O", 0.469, 0.2478, 0.6109], ["O", 0.7788, 0.3012, 0.4746], ["O", 0.4852, 0.2799, 0.7521], ["Al", 0.1845, 0.4125, 0.4989], ["O", 0.0641, 0.7997, 0.7033], ["O", 0.4914, 0.0372, 0.7649], ["O", 0.6185, 0.1323, 0.4484], ["O", 0.5936, 0.8628, 0.7174], ["O", 0.9066, 0.7091, 0.7861], ["O", 0.0654, 0.0696, 0.7052], ["O", 0.3305, 0.875, 0.549], ["O", 0.2852, 0.4522, 0.9572], ["O", 0.2664, 0.5496, 0.5082], ["O", 0.9211, 0.9009, 0.5599], ["O", 0.1354, 0.6198, 0.9831], ["O", 0.2201, 0.0517, 0.8768], ["O", 0.4289, 0.4978, 0.7841], ["O", 0.2636, 0.3098, 0.4684], ["Ta", 0.4368, 0.783, 0.8409], ["O", 0.6536, 0.3185, 0.8134], ["Ta", 0.6088, 0.3274, 0.618], ["O", 0.8879, 0.2114, 0.8226], ["O", 0.9001, 0.9651, 0.8096], ["O", 0.8604, 0.4935, 0.5316], ["O", 0.439, 0.6743, 0.5334], ["O", 0.1135, 0.642, 0.4364], ["Ta", 0.4072, 0.41, 0.9174], ["Al", 0.8328, 0.6201, 0.7507], ["Al", 0.8761, 0.7854, 0.596], ["O", 0.9586, 0.0779, 0.6342], ["O", 0.1426, 0.0112, 0.5195], ["O", 0.2518, 0.6885, 0.6814], ["O", 0.9128, 0.0092, 0.8902], ["O", 0.9901, 0.7974, 0.8694], ["O", 0.6953, 0.1756, 0.7452], ["O", 0.3291, 0.8656, 0.7322], ["Ta", 0.6444, 0.6435, 0.9182], ["O", 0.3731, 0.887, 0.9797], ["O", 0.9906, 0.6888, 0.6124], ["O", 0.795, 0.9484, 0.9587], ["Ta", 0.159, 0.166, 0.9155], ["Ta", 0.9884, 0.8261, 0.8129], ["O", 0.926, 0.5088, 0.7294], ["O", 0.2302, 0.6835, 0.5878], ["O", 0.4801, 0.2926, 0.962]]}, "structure_after_r2scan": {"lattice_angstrom": [[11.229, 0.0, 0.0], [0.0, 11.229, 0.0], [0.0, 0.0, 32.709]], "sites_fractional": [["Ge", 0.0249, 0.0053, 0.4245], ["Ge", 0.2238, 0.2274, 0.4267], ["Ge", 0.0283, 0.5046, 0.427], ["Ge", 0.2284, 0.7357, 0.425], ["Ge", 0.5064, 0.024, 0.4303], ["Ge", 0.7197, 0.2259, 0.4248], ["Ge", 0.5245, 0.519, 0.4216], ["Ge", 0.7435, 0.7234, 0.437], ["Ge", 0.3734, 0.1266, 0.3847], ["Ge", 0.3736, 0.6247, 0.3845], ["Ge", 0.876, 0.1222, 0.3869], ["Ge", 0.8734, 0.6149, 0.3896], ["Si", 0.125, 0.3681, 0.3822], ["Si", 0.1317, 0.8756, 0.381], ["Si", 0.6282, 0.374, 0.3824], ["Si", 0.6314, 0.8753, 0.3944], ["Si", 0.2528, 0.0012, 0.3418], ["Si", 0.2504, 0.4959, 0.3428], ["Si", 0.7484, 0.9941, 0.3461], ["Si", 0.7521, 0.4989, 0.343], ["Ge", 0.9959, 0.2498, 0.3421], ["Ge", 0.9967, 0.7469, 0.3443], ["Ge", 0.4986, 0.2525, 0.3421], ["Ge", 0.5058, 0.757, 0.3457], ["Ge", 0.1264, 0.1236, 0.3004], ["Ge", 0.3736, 0.3764, 0.3004], ["Ge", 0.1264, 0.6236, 0.3004], ["Ge", 0.3736, 0.8764, 0.3004], ["Ge", 0.6264, 0.1236, 0.3004], ["Ge", 0.8736, 0.3764, 0.3004], ["Ge", 0.6264, 0.6236, 0.3004], ["Ge", 0.8736, 0.8764, 0.3004], ["Ge", 0.0014, 0.9986, 0.2565], ["Ge", 0.2486, 0.2514, 0.2565], ["Ge", 0.0014, 0.4986, 0.2565], ["Ge", 0.2486, 0.7514, 0.2565], ["Ge", 0.5014, 0.9986, 0.2565], ["Ge", 0.7486, 0.2514, 0.2565], ["Ge", 0.5014, 0.4986, 0.2565], ["Ge", 0.7486, 0.7514, 0.2565], ["Ge", 0.3736, 0.1236, 0.2136], ["Ge", 0.3736, 0.6236, 0.2136], ["Ge", 0.8736, 0.1236, 0.2136], ["Ge", 0.8736, 0.6236, 0.2136], ["Si", 0.1264, 0.3764, 0.2136], ["Si", 0.1264, 0.8764, 0.2136], ["Si", 0.6264, 0.3764, 0.2136], ["Si", 0.6264, 0.8764, 0.2136], ["Si", 0.2486, 0.9986, 0.1717], ["Si", 0.2486, 0.4986, 0.1717], ["Si", 0.7486, 0.9986, 0.1717], ["Si", 0.7486, 0.4986, 0.1717], ["Ge", 0.0014, 0.2514, 0.1716], ["Ge", 0.0014, 0.7514, 0.1716], ["Ge", 0.5014, 0.2514, 0.1716], ["Ge", 0.5014, 0.7514, 0.1716], ["Ge", 0.1264, 0.1236, 0.1287], ["Ge", 0.3736, 0.3764, 0.1287], ["Ge", 0.1264, 0.6236, 0.1287], ["Ge", 0.3736, 0.8764, 0.1287], ["Ge", 0.6264, 0.1236, 0.1287], ["Ge", 0.8736, 0.3764, 0.1287], ["Ge", 0.6264, 0.6236, 0.1287], ["Ge", 0.8736, 0.8764, 0.1287], ["Ge", 0.0011, 0.9975, 0.0834], ["Ge", 0.2468, 0.2517, 0.0851], ["Ge", 0.9944, 0.5057, 0.0848], ["Ge", 0.2517, 0.7478, 0.0848], ["Ge", 0.4968, 0.0009, 0.0867], ["Ge", 0.7522, 0.2493, 0.0853], ["Ge", 0.5025, 0.5007, 0.0827], ["Ge", 0.7516, 0.7509, 0.0838], ["Ge", 0.357, 0.1093, 0.0432], ["Ge", 0.368, 0.6178, 0.0381], ["Ge", 0.8668, 0.118, 0.0397], ["Ge", 0.849, 0.6048, 0.038], ["Si", 0.1243, 0.3807, 0.0445], ["Si", 0.1281, 0.8706, 0.042], ["Si", 0.6389, 0.3797, 0.0419], ["Si", 0.6202, 0.8799, 0.0445], ["Si", 0.2587, 0.9722, 0.9972], ["Si", 0.2185, 0.5118, 0.998], ["Si", 0.7193, 0.0106, 0.9998], ["Si", 0.7492, 0.4162, 0.9807], ["Ge", 0.9814, 0.2732, 0.0045], ["Ge", 0.0161, 0.7182, 0.0061], ["Ge", 0.5087, 0.231, 0.0138], ["Ge", 0.4746, 0.7783, 0.0024], ["O", 0.0632, 0.2407, 0.8708], ["Ta", 0.1116, 0.6935, 0.6336], ["O", 0.4835, 0.7814, 0.79], ["O", 0.7305, 0.6828, 0.7032], ["O", 0.6098, 0.54, 0.5237], ["O", 0.6572, 0.3015, 0.5485], ["Al", 0.4453, 0.8813, 0.7505], ["Ta", 0.8035, 0.3283, 0.5235], ["O", 0.1003, 0.8106, 0.7926], ["O", 0.1937, 0.6028, 0.7678], ["O", 0.6071, 0.748, 0.6429], ["O", 0.2886, 0.6658, 0.8396], ["O", 0.8265, 0.8529, 0.6416], ["O", 0.2596, 0.7957, 0.4744], ["Ta", 0.2718, 0.5158, 0.812], ["O", 0.9842, 0.792, 0.9576], ["Ta", 0.9567, 0.9288, 0.6787], ["O", 0.4733, 0.0728, 0.9186], ["O", 0.6483, 0.0517, 0.8218], ["O", 0.7477, 0.7477, 0.9099], ["O", 0.657, 0.039, 0.6695], ["Ta", 0.8742, 0.8484, 0.9206], ["Ta", 0.2626, 0.9988, 0.5053], ["O", 0.5503, 0.7303, 0.9579], ["O", 0.5161, 0.3028, 0.8914], ["O", 0.6739, 0.5214, 0.8705], ["O", 0.9445, 0.3212, 0.6242], ["O", 0.7079, 0.3104, 0.9498], ["O", 0.0311, 0.4371, 0.4756], ["O", 0.8051, 0.7199, 0.4895], ["O", 0.7854, 0.5007, 0.6521], ["O", 0.8901, 0.3958, 0.9888], ["O", 0.8457, 0.2665, 0.6985], ["O", 0.3854, 0.9181, 0.8588], ["Ta", 0.5956, 0.2005, 0.9272], ["O", 0.4564, 0.4574, 0.4655], ["Al", 0.9883, 0.2087, 0.7201], ["O", 0.906, 0.2126, 0.5467], ["O", 0.3053, 0.4152, 0.7041], ["O", 0.1937, 0.0452, 0.961], ["Ta", 0.4488, 0.5147, 0.5194], ["O", 0.8158, 0.9169, 0.7136], ["Ta", 0.2529, 0.7149, 0.5309], ["O", 0.7069, 0.1204, 0.8962], ["O", 0.2845, 0.2291, 0.9098], ["O", 0.1387, 0.4112, 0.8137], ["O", 0.1503, 0.0891, 0.4502], ["O", 0.4151, 0.1586, 0.8332], ["Ta", 0.6832, 0.8688, 0.6814], ["O", 0.5633, 0.4778, 0.6204], ["O", 0.0777, 0.8562, 0.6411], ["O", 0.4173, 0.3889, 0.5561], ["O", 0.7416, 0.6827, 0.5762], ["O", 0.5597, 0.3115, 0.693], ["Ta", 0.9233, 0.432, 0.6744], ["O", 0.0672, 0.3215, 0.6951], ["O", 0.0705, 0.5154, 0.6578], ["Ta", 0.7151, 0.4413, 0.8231], ["Ta", 0.542, 0.1527, 0.7884], ["Ta", 0.6378, 0.5933, 0.6589], ["O", 0.5335, 0.5451, 0.7009], ["O", 0.4861, 0.5211, 0.9269], ["Al", 0.746, 0.616, 0.5297], ["O", 0.5355, 0.7071, 0.8735], ["O", 0.619, 0.6269, 0.4448], ["Ta", 0.6839, 0.1973, 0.6887], ["Ta", 0.004, 0.3089, 0.8216], ["O", 0.8852, 0.4291, 0.8246], ["Ta", 0.9802, 0.1808, 0.5995], ["Ta", 0.4514, 0.4118, 0.7275], ["O", 0.4038, 0.0015, 0.4715], ["O", 0.1438, 0.1612, 0.5989], ["O", 0.2886, 0.1298, 0.5365], ["Al", 0.1818, 0.4035, 0.6716], ["O", 0.9344, 0.9095, 0.4558], ["Ta", 0.9731, 0.8431, 0.5095], ["O", 0.691, 0.5248, 0.7749], ["Ta", 0.2738, 0.267, 0.58], ["Ta", 0.361, 0.0771, 0.8772], ["Ta", 0.7957, 0.0656, 0.8487], ["O", 0.2454, 0.3571, 0.6265], ["Ta", 0.1688, 0.7478, 0.7385], ["O", 0.1719, 0.3516, 0.5463], ["O", 0.6798, 0.2497, 0.6291], ["O", 0.3242, 0.4459, 0.8657], ["O", 0.0355, 0.2274, 0.9558], ["O", 0.0118, 0.2322, 0.7721], ["O", 0.0739, 0.7173, 0.5204], ["O", 0.6176, 0.1134, 0.9856], ["O", 0.7212, 0.5392, 0.9565], ["O", 0.4354, 0.2194, 0.6039], ["O", 0.7832, 0.2991, 0.4684], ["O", 0.4524, 0.2739, 0.76], ["Al", 0.1718, 0.416, 0.498], ["O", 0.0239, 0.8115, 0.7157], ["O", 0.4594, 0.0267, 0.7666], ["O", 0.6133, 0.1311, 0.4487], ["O", 0.5503, 0.8589, 0.7135], ["O", 0.862, 0.6961, 0.7843], ["O", 0.0147, 0.0638, 0.7056], ["O", 0.2942, 0.8802, 0.5439], ["O", 0.2686, 0.4446, 0.9575], ["O", 0.2605, 0.5469, 0.5076], ["O", 0.8911, 0.8716, 0.5567], ["O", 0.1239, 0.6143, 0.9856], ["O", 0.1924, 0.0371, 0.88], ["O", 0.4066, 0.4911, 0.7802], ["O", 0.255, 0.314, 0.4689], ["Ta", 0.4216, 0.7673, 0.8409], ["O", 0.6349, 0.3022, 0.8153], ["Ta", 0.5633, 0.3227, 0.5978], ["O", 0.8622, 0.203, 0.833], ["O", 0.8734, 0.9517, 0.8116], ["O", 0.8383, 0.4842, 0.5313], ["O", 0.4176, 0.6747, 0.5362], ["O", 0.1104, 0.6376, 0.4365], ["Ta", 0.3861, 0.3956, 0.9164], ["Al", 0.795, 0.6104, 0.746], ["Al", 0.8496, 0.7707, 0.5964], ["O", 0.9255, 0.0621, 0.6321], ["O", 0.0913, 0.9611, 0.5139], ["O", 0.1997, 0.6832, 0.6851], ["O", 0.8976, 0.9941, 0.8919], ["O", 0.9512, 0.775, 0.8699], ["O", 0.6606, 0.1586, 0.7438], ["O", 0.2972, 0.8472, 0.7399], ["Ta", 0.6239, 0.628, 0.9193], ["O", 0.3623, 0.8798, 0.9823], ["O", 0.9623, 0.6708, 0.6117], ["O", 0.7804, 0.9405, 0.9621], ["Ta", 0.1355, 0.1577, 0.9164], ["Ta", 0.9491, 0.8049, 0.814], ["O", 0.8986, 0.5089, 0.724], ["O", 0.2129, 0.6829, 0.5882], ["O", 0.4644, 0.2849, 0.9647]]}, "definitions": "The barrier for holes is the channel's valence edge less the insulator's, and that for electrons is the insulator's conduction edge less the channel's. By our own rule, the glass's valence edge passes over one filled level for every 20 anions, which in oxides usually puts it 0.2 to 0.7 eV under the highest, and with nitrogen can put it further. Its conduction edge passes over up to as many empty levels that are spread over fewer than ten atoms.", "run_times": ["r²SCAN and HSE06 on the channel's crystal in our DFT code (8 atoms): 227 s on 16 vCPUs (AMD EPYC).", "melt, quench and vibrations of the glass with PET-MAD, 6 runs (99 atoms): 953 to 1,958 s each on 4 vCPUs (AMD EPYC, Intel Xeon).", "r²SCAN relaxation of the glass in our DFT code, 6 runs (99 atoms): 158 to 726 s each on 16 vCPUs (AMD EPYC, Intel Xeon).", "levels of the glass in our DFT code, once with HSE06 and twice with dielectric-dependent PBE0, 6 runs (99 atoms): 234 to 569 s each on 16 vCPUs (AMD EPYC, Intel Xeon).", "melt and quench of the insulator on the channel with PET-MAD, 10 runs (223 atoms): 582 to 955 s each on 16 vCPUs (Intel Xeon).", "r²SCAN relaxation of the stack in our DFT code, 10 runs (223 atoms): 179 to 916 s each on 16 vCPUs (AMD EPYC, Intel Xeon)."]}